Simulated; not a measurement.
{"material": "amorphous Al₉₂Si₈ oxide", "nominal_atomic_percent": {"Al": 36.22, "O": 60.63, "Si": 3.15}, "how_its_cells_were_made": "The learned potential PET-MAD-S 1.6 cooled 6 melts of about 100 atoms (starting temperature 3100 to 3600 K) at 69 to 78 K/ps, with its pressure corrected to DFT's, to 45% of their starting temperature, and then to 300 K in a few ps. VASP, in r²SCAN+rVV10 without spin, then relaxed each glass's atoms and volume at 0 K. Springs kept the hot anions from pairing. So fast a quench leaves more disorder than a real glass has, and the composition may really crystallise or unmix.", "cells": 6, "density": {"method": "The volume that VASP's r²SCAN+rVV10 gave after the learned potential's quench.", "known_error": "It was 4% from the measured density (root mean square) in 45 oxide glasses and dense films.", "g_per_cm3": 3.19}, "thermal_conductivity": {"method": "Calculated by the harmonic theory of Allen and Feldman, in r²SCAN+rVV10 without spin, by our plane-wave PAW DFT code. That relaxed each cell's atoms again at its volume, to 0.003 eV/Å, and found its force constants by perturbation theory, at 500 eV and Γ. They were interpolated to 4×4×4 wavevectors, with the long-ranged forces of the Born charges. A mode's diffusivity sums its couplings to the others by the heat flux, and we gave that sum's delta function a Gaussian's standard deviation of 1.5 to 1.6 meV, which is four spacings of the lower half of the modes. The modes have Bose–Einstein statistics, and the structure is frozen at every temperature. Anharmonicity, the long free paths of sound waves, any electrons' heat and a film's interfaces are left out.", "known_error": "It usually reads low, and it failed its check on films. For about 55 bulk oxide glasses at room temperature, it gave a median 0.8 of the measured value, and 0.65 to 1.1 for eight in ten. About a quarter of those were measured as diffusivities, which we multiplied by our own heat capacities. For 19 oxide and nitride films the median was 0.8 too, but that range was 0.5 to 1.6, and it predicted the changes between one laboratory's films no better than assuming none. In–Zn and In–Ga–Zn oxides read 0.45 to 0.75, and no oxide of Hf or Zr could be checked. Other temperatures are nearly unchecked, and the cold values can be much lower still, as Si₃N₄'s was at 100 K.", "numerical_tests": "In tests on three to fourteen oxide cells each, other k-points, a higher cutoff or HSE06 moved the value at 300 K by under 2%. Twice the atoms moved Al₂O₃'s by 2%, and SiO₂'s by −1 ± 8%. VASP's force constants, with our own sum, agreed within 3% in two cells.", "cautions": ["Some of these results are doubtful; see the notes after them."], "at_300_k_w_per_m_k": 1.55, "its_standard_error_over_the_cells": 0.03, "by_cell_at_300_k_w_per_m_k": {"1": 1.58, "2": 1.59, "3": 1.57, "4": 1.61, "5": 1.45, "6": 1.48}, "thermal_diffusivity_at_300_k_mm2_per_s": 0.622, "by_temperature_w_per_m_k": {"100 K": 0.559, "150 K": 0.911, "200 K": 1.19, "250 K": 1.39, "300 K": 1.55, "400 K": 1.74, "500 K": 1.86, "600 K": 1.93}, "notes_on_the_results": {"cautions": ["In cells 3, 4 and 6, halving or doubling the Gaussian changes the value at 100 K by 10 to 13%."]}}, "minimum_thermal_conductivity": {"method": "Cahill and Pohl's formula, for comparison, with the speeds of sound from Voigt's averages of VASP's r²SCAN+rVV10 elastic constants. For those a learned potential proposed how the ions follow a strain.", "known_error": "For about 75 oxides and nitrides, the value at 300 K was a median 1.0 times the measured one, and 0.7 to 1.6 for eight in ten. Such cells' Young's moduli average about a fifth under the measured ones, so the speeds are probably a tenth low.", "longitudinal_and_transverse_speeds_km_per_s": [8.02, 4.5], "at_300_k_w_per_m_k": 1.5, "at_high_temperature_w_per_m_k": 2.0}, "thermodynamics": {"method": "Our harmonic sums over the same r²SCAN+rVV10 modes of our DFT code, at constant volume.", "known_error": "They weren't checked against measurements. They leave out anharmonicity, expansion, the glass transition and the configurational entropy.", "heat_capacity_j_per_g_k": {"100 K": 0.213, "150 K": 0.387, "200 K": 0.544, "250 K": 0.675, "300 K": 0.779, "400 K": 0.923, "500 K": 1.01, "600 K": 1.07}, "vibrational_entropy_at_300_k_j_per_k_and_mole_of_atoms": 12.8, "zero_point_energy_mev_per_atom": 92.7}, "vibrations": {"method": "Our sums over the same harmonic r²SCAN+rVV10 modes and Allen–Feldman diffusivities of our DFT code, with the cells pooled. A participation ratio is 1 where all atoms share a mode's energy equally.", "known_error": "They weren't checked against measurements. In four cells of various glasses, VASP's wavenumbers agreed within about 5 cm⁻¹ (root mean square). So small a cell describes the lowest band poorly, and overstates a localised mode's participation ratio.", "columns": ["per cent of the modes", "their mean diffusivity in mm²/s", "per cent of the conductivity at 300 K", "their mean participation ratio at Γ", "per cent of the infrared intensity at Γ, by the Born charges of every cell"], "by_wavenumber_per_cm": {"0 to 100": [2.0, 1.496, 7.5, 0.33, 0.4], "100 to 200": [9.7, 0.822, 19.2, 0.49, 2.0], "200 to 300": [14.1, 0.714, 22.6, 0.51, 4.4], "300 to 400": [14.8, 0.649, 19.4, 0.5, 9.1], "400 to 500": [12.7, 0.589, 13.1, 0.49, 12.3], "500 to 600": [11.9, 0.497, 8.7, 0.46, 15.5], "600 to 700": [10.9, 0.363, 4.8, 0.39, 18.9], "700 to 800": [9.7, 0.277, 2.6, 0.31, 17.1], "800 to 900": [7.5, 0.273, 1.5, 0.22, 11.2], "900 to 1000": [4.6, 0.222, 0.6, 0.12, 5.1], "1000 to 1100": [1.5, 0.12, 0.1, 0.05, 2.9], "1100 to 1200": [0.5, 0.059, 0.0, 0.03, 1.0], "1200 to 1300": [0.1, 0.085, 0.0, 0.05, 0.2]}}, "dielectric_response": {"method": "Perturbation theory in r²SCAN+rVV10 by our DFT code, on a shifted 2×2×2 mesh, with the ions' part from the harmonic modes at Γ. One soft mode can dominate that part in a cell, so these are medians over every cell.", "known_error": "These weren't themselves checked against measurements. In 356 oxide cells both constants were a median 2% above those of a method in VASP, whose static constant erred by about 25% against measured oxides. That one was 1.6 to 1.8 times too high for five of nine films with much La or Zr, and only 0.4 to 0.6 of the four highest measured constants, those of Nb₂O₅, SrTa₂O₆, LaLuO₃ and a bismuth borate.", "electronic_dielectric_constant": 2.82, "static_dielectric_constant": 8.67, "mean_born_charges_e": {"Al": 2.8, "O": -1.84, "Si": 3.18}}, "run_times": ["r²SCAN+rVV10 relaxation, perturbation theory with a field and Allen–Feldman sums in our DFT code, 6 runs (99 to 102 atoms): 306 to 395 s each on 16 vCPUs (AMD EPYC)."]}